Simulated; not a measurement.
{"material": "amorphous SiO₂/largely crystalline HfO₂ with an oxide layer of 50% Ba and 50% Nd", "family": "dipole layers between amorphous silica and largely crystalline hafnia", "design": {"dopant": "Ba", "codopant": "Nd", "share": 50}, "added_cations_1e14_per_cm2": {"Ba": 3.63, "Nd": 3.63}, "method": "Learned potentials made this structure. NEP89 quenched the two films, and PET-MAD relaxed them, and then, with every mass set to 25 u, melted the middle of the stack at 5000 K, held it at 3200 K for 4.5 ps, cooled it to 1400 K in 9 ps and then to 100 K, and relaxed it. r²SCAN in our DFT code at 500 eV (PAW, Γ point, dipole correction) then relaxed it for up to 12 steps, towards 0.12 eV/Å. Atoms tagged 0 stayed where the potentials put them, and those tagged 2 moved as one body. The undoped stacks' and crystalline oxides' values were calculated beforehand in our DFT code, with the same PAW files. A threshold shift is the vacuum step of a blank, which is the same stack with a layer of HfO₂, less this stack's. The learned potential is poor for open 4f shells, so it melted La in place of Nd, and only the DFT relaxation tells the two apart. There Nd is trivalent, with its 4f electrons held in the core, so their levels are left out of the gap.", "check_against_measurements": "This method missed its check: for six elements, differences between mean shifts were 0.32 V off, where 0.25 was allowed and predicting no change gives 0.44. That supports a large change's direction, and not its size. The other quantities are unchecked. No measured shift was compared for Ba. No measured shift was compared for Nd.", "limits": "There is no silicon channel, gate metal or fixed charge, and the layer was put at the interface by hand. The potentials have no explicit long-range electrostatics. PET-MAD's energies favour large dipoles more than r²SCAN's do, so it probably exaggerates differences between layers. The slab's free faces can set its gap. The melt's height is fixed by an assumed volume for each oxide, which the added thickness mostly repeats.", "note": "This is one small glass. Its step scatters from glass to glass by 0.6 to 1.2 V, depending on the layer, so only the mean of many is a prediction. A state's shares are as our DFT code divides it among the atoms, and another division would give other shares.", "caution": "Some of these results are doubtful; see the notes after them.", "zero_of_the_shifts": "The blank only adds HfO₂ to HfO₂, which should shift nothing, yet its vacuum step lies 0.26 ± 0.05 V from that of the stack with no layer, for an unknown cause. So the zero of these shifts is unsure by about that much, and those from the blank were mostly more negative than the measured ones.", "threshold_shift_of_all_cells_V": {"mean": -1.04, "standard_error": 0.076, "cells": 128, "mean_from_the_stack_with_no_layer": -0.775}, "r2SCAN": {"vacuum_step_hafnia_less_silica_eV": -0.875, "slab_gap_eV": 3.692, "highest_filled_state_shares": {"O": 0.94, "Si": 0.01, "Hf": 0.0, "Ba": 0.01, "Nd": 0.04}, "lowest_empty_state_shares": {"O": 0.4, "Si": 0.0, "Hf": 0.6, "Ba": 0.0, "Nd": 0.0}, "threshold_shift_V": -0.674, "largest_force_left_eV_per_angstrom": 0.081, "dopants": {"Ba": {"effective_coordination_number": 6.36, "oxygen_bond_angstrom": 2.743, "share_of_its_oxygens_on_Si": 0.62, "share_of_its_oxygens_on_Hf": 0.5}, "Nd": {"effective_coordination_number": 5.1, "oxygen_bond_angstrom": 2.364, "share_of_its_oxygens_on_Si": 0.53, "share_of_its_oxygens_on_Hf": 0.35}}, "Si_O_Si_bridges": 40, "oxygens_on_one_Si": 16, "O_O_bonds": 0}, "structure_from_the_learned_potentials": {"cell_angstrom": [10.5, 10.5, 30.0], "elements": "O O Si O O O O O O O Si O O O Si Si O O Si Si O O Si Si O O Si O Si Si O Si Si Si Si Si O Si Si O Si O Si O O O O O Si O O O O O O Si O O O O O O O Si O O Si O O O O O Hf O O Hf O O O O O Hf Hf Hf O Hf O O O O Hf O O O Hf O O Hf Hf O O O O O O O Hf O O O Hf Hf Hf O O O O O O O O Hf O O O Hf Hf Hf O Hf O Hf O O Hf O O O O Hf Hf Hf O O O O O Ba Nd Ba O Ba O O O Ba O O Nd Nd O Nd", "tags": "010111010010110100001001011111000111000000000101000011110111110111111000211212212211112222212211112211211212211121122121221121121222211211221221111111111111111111", "positions_angstrom": [[8.918, 8.432, 8.585], [7.895, 9.096, 15.767], [9.775, 1.052, 7.351], [8.185, 10.104, 10.393], [7.415, 3.574, 13.667], [8.524, 0.675, 14.194], [4.837, 8.443, 8.183], [5.957, 5.07, 11.952], [6.283, 1.078, 8.799], [0.777, 1.049, 6.764], [3.371, 9.039, 17.568], [5.702, 6.305, 5.754], [0.443, 9.252, 9.722], [4.914, 6.722, 10.189], [7.134, 6.383, 6.627], [7.771, 0.246, 15.568], [3.78, 4.45, 5.5], [2.109, 9.531, 5.639], [1.842, 8.138, 6.48], [5.511, 2.351, 8.153], [2.404, 8.905, 16.34], [2.535, 3.349, 7.453], [4.111, 5.93, 6.15], [8.695, 3.442, 10.608], [6.579, 3.515, 7.93], [0.038, 7.294, 13.685], [0.442, 1.53, 10.146], [5.055, 7.441, 12.8], [0.324, 7.404, 12.151], [9.356, 8.996, 10.006], [4.159, 5.885, 7.774], [8.142, 3.76, 7.652], [2.794, 3.078, 9.022], [2.386, 3.273, 13.939], [2.001, 4.945, 11.469], [7.348, 4.955, 12.813], [8.94, 2.442, 7.052], [2.239, 0.499, 6.337], [9.228, 8.556, 6.994], [8.087, 7.658, 6.225], [5.133, 6.892, 8.617], [8.111, 5.044, 6.627], [3.501, 2.99, 6.189], [4.367, 2.756, 9.222], [4.866, 2.257, 6.679], [10.146, 2.724, 10.914], [2.849, 6.98, 5.831], [3.358, 5.629, 12.046], [3.508, 9.333, 8.512], [3.264, 0.193, 7.618], [6.653, 6.576, 8.169], [2.259, 8.384, 8.049], [9.448, 7.996, 11.319], [7.537, 6.14, 13.852], [0.973, 0.523, 11.323], [1.627, 9.598, 10.78], [0.204, 7.961, 6.537], [2.343, 4.299, 10.012], [7.622, 2.248, 10.755], [3.323, 7.733, 18.624], [3.62, 2.468, 13.372], [1.282, 2.366, 14.735], [8.663, 4.085, 9.163], [6.957, 0.78, 10.349], [3.097, 9.669, 10.067], [8.559, 4.609, 11.717], [4.837, 6.27, 11.759], [1.808, 1.888, 9.415], [1.525, 3.87, 12.609], [9.102, 10.183, 6.742], [2.8, 1.732, 5.406], [9.939, 0.973, 8.971], [10.328, 7.942, 24.167], [1.619, 10.363, 20.969], [7.51, 2.255, 19.484], [6.827, 2.694, 24.17], [1.509, 5.107, 20.852], [1.58, 3.988, 24.541], [3.327, 1.219, 22.78], [7.192, 9.835, 18.642], [10.326, 9.194, 22.584], [3.327, 2.693, 24.167], [1.471, 1.14, 19.371], [8.624, 6.334, 19.22], [10.468, 10.212, 18.88], [6.735, 8.224, 17.232], [8.578, 1.549, 24.594], [3.327, 6.47, 22.782], [6.828, 6.469, 22.781], [8.576, 9.238, 24.542], [8.578, 5.357, 23.069], [8.582, 10.361, 20.857], [10.328, 6.472, 22.778], [1.576, 1.547, 24.592], [10.349, 8.895, 20.467], [5.108, 10.242, 20.919], [4.95, 7.744, 20.594], [10.436, 3.784, 20.488], [3.328, 7.943, 24.169], [5.077, 1.547, 24.593], [2.578, 2.559, 18.477], [1.496, 6.144, 17.081], [10.327, 1.22, 22.781], [10.345, 4.992, 18.883], [8.293, 6.774, 17.238], [5.078, 6.797, 24.594], [5.042, 6.276, 19.114], [6.826, 9.193, 22.585], [10.326, 3.944, 22.587], [6.802, 7.454, 19.138], [6.784, 9.003, 20.51], [8.659, 0.802, 18.865], [6.829, 7.942, 24.168], [5.032, 5.092, 20.921], [6.734, 4.95, 18.887], [5.073, 3.988, 24.542], [8.574, 3.989, 24.544], [1.663, 7.857, 20.595], [6.828, 1.22, 22.782], [3.321, 5.15, 18.957], [8.58, 6.797, 24.594], [5.077, 0.107, 23.069], [8.59, 4.826, 20.854], [1.609, 2.538, 20.86], [3.327, 3.943, 22.584], [3.277, 3.685, 20.371], [6.619, 3.702, 20.463], [1.576, 0.107, 23.066], [4.923, 2.64, 20.158], [5.077, 5.357, 23.069], [5.077, 9.237, 24.542], [8.576, 0.108, 23.068], [6.827, 3.942, 22.586], [8.402, 0.995, 16.869], [3.393, 9.033, 20.511], [1.575, 9.238, 24.54], [10.228, 2.247, 19.133], [10.312, 7.524, 18.912], [3.328, 9.192, 22.584], [10.328, 2.693, 24.17], [1.561, 6.391, 19.062], [1.576, 5.358, 23.069], [1.576, 6.797, 24.594], [6.188, 0.451, 15.34], [1.569, 8.497, 11.941], [6.032, 0.397, 11.576], [9.536, 3.847, 15.668], [5.154, 1.545, 17.682], [7.311, 4.717, 16.03], [7.278, 8.701, 12.978], [5.481, 6.631, 17.025], [10.416, 8.059, 16.103], [2.644, 4.48, 14.977], [8.613, 7.764, 20.734], [2.995, 10.208, 18.718], [3.478, 6.826, 14.975], [0.828, 6.059, 11.347], [4.93, 9.268, 17.218], [5.724, 1.976, 13.681], [9.729, 2.637, 13.776], [5.78, 3.21, 15.864], [1.087, 3.902, 16.737]]}, "structure_after_r2SCAN": {"cell_angstrom": [10.5, 10.5, 30.0], "elements": "O O Si O O O O O O O Si O O O Si Si O O Si Si O O Si Si O O Si O Si Si O Si Si Si Si Si O Si Si O Si O Si O O O O O Si O O O O O O Si O O O O O O O Si O O Si O O O O O Hf O O Hf O O O O O Hf Hf Hf O Hf O O O O Hf O O O Hf O O Hf Hf O O O O O O O Hf O O O Hf Hf Hf O O O O O O O O Hf O O O Hf Hf Hf O Hf O Hf O O Hf O O O O Hf Hf Hf O O O O O Ba Nd Ba O Ba O O O Ba O O Nd Nd O Nd", "tags": "010111010010110100001001011111000111000000000101000011110111110111111000211212212211112222212211112211211212211121122121221121121222211211221221111111111111111111", "positions_angstrom": [[8.918, 8.432, 8.585], [7.913, 8.895, 15.506], [9.775, 1.052, 7.351], [8.194, 10.098, 10.374], [7.335, 3.416, 13.522], [8.59, 0.514, 13.98], [4.837, 8.443, 8.183], [5.939, 4.993, 11.842], [6.283, 1.078, 8.799], [0.777, 1.049, 6.764], [3.394, 8.767, 17.26], [5.702, 6.305, 5.754], [0.451, 9.262, 9.704], [4.887, 6.706, 10.177], [7.134, 6.383, 6.627], [7.759, 0.038, 15.289], [3.78, 4.45, 5.5], [2.109, 9.531, 5.639], [1.842, 8.138, 6.48], [5.511, 2.351, 8.153], [2.405, 8.694, 16.048], [2.535, 3.349, 7.453], [4.111, 5.93, 6.15], [8.702, 3.416, 10.59], [6.579, 3.515, 7.93], [0.051, 7.057, 13.58], [0.457, 1.505, 10.142], [5.014, 7.336, 12.776], [0.32, 7.327, 12.07], [9.37, 8.999, 9.997], [4.159, 5.885, 7.774], [8.142, 3.76, 7.652], [2.794, 3.078, 9.022], [2.324, 3.024, 13.759], [1.967, 4.894, 11.422], [7.293, 4.844, 12.75], [8.94, 2.442, 7.052], [2.239, 0.499, 6.337], [9.228, 8.556, 6.994], [8.087, 7.658, 6.225], [5.133, 6.892, 8.617], [8.111, 5.044, 6.627], [3.501, 2.99, 6.189], [4.367, 2.756, 9.222], [4.866, 2.257, 6.679], [10.14, 2.689, 10.908], [2.849, 6.98, 5.831], [3.34, 5.524, 12.021], [3.508, 9.333, 8.512], [3.264, 0.193, 7.618], [6.653, 6.576, 8.169], [2.259, 8.384, 8.049], [9.453, 7.965, 11.276], [7.434, 5.982, 13.846], [0.974, 0.505, 11.325], [1.627, 9.581, 10.783], [0.204, 7.961, 6.537], [2.323, 4.306, 9.955], [7.627, 2.228, 10.731], [3.329, 7.438, 18.282], [3.51, 2.224, 13.094], [1.184, 2.129, 14.524], [8.663, 4.085, 9.163], [6.964, 0.767, 10.331], [3.098, 9.657, 10.068], [8.568, 4.571, 11.711], [4.805, 6.185, 11.719], [1.82, 1.876, 9.415], [1.46, 3.799, 12.519], [9.102, 10.183, 6.742], [2.8, 1.732, 5.406], [9.939, 0.973, 8.971], [10.327, 7.572, 23.839], [1.604, 10.02, 20.638], [7.576, 1.914, 19.306], [6.826, 2.324, 23.841], [1.51, 4.754, 20.533], [1.579, 3.617, 24.213], [3.326, 0.848, 22.452], [7.226, 9.492, 18.33], [10.325, 8.823, 22.255], [3.327, 2.322, 23.839], [1.476, 0.819, 19.048], [8.627, 6.012, 18.912], [10.472, 9.881, 18.541], [6.763, 7.916, 16.915], [8.577, 1.178, 24.266], [3.326, 6.099, 22.454], [6.828, 6.098, 22.453], [8.575, 8.867, 24.213], [8.577, 4.986, 22.74], [8.601, 10.006, 20.536], [10.328, 6.101, 22.45], [1.576, 1.176, 24.264], [10.353, 8.566, 20.146], [5.111, 9.9, 20.595], [4.942, 7.402, 20.263], [10.434, 3.442, 20.161], [3.327, 7.573, 23.84], [5.076, 1.176, 24.265], [2.545, 2.28, 18.17], [1.471, 5.875, 16.786], [10.326, 0.85, 22.453], [10.366, 4.661, 18.568], [8.304, 6.485, 16.941], [5.077, 6.426, 24.265], [5.051, 5.942, 18.776], [6.826, 8.822, 22.257], [10.326, 3.574, 22.259], [6.798, 7.121, 18.824], [6.783, 8.658, 20.186], [8.67, 0.482, 18.576], [6.828, 7.571, 23.84], [5.043, 4.765, 20.588], [6.765, 4.605, 18.533], [5.072, 3.617, 24.214], [8.573, 3.618, 24.215], [1.677, 7.524, 20.273], [6.827, 0.849, 22.453], [3.318, 4.845, 18.639], [8.579, 6.426, 24.266], [5.076, -0.264, 22.74], [8.595, 4.503, 20.534], [1.608, 2.188, 20.55], [3.326, 3.573, 22.255], [3.271, 3.352, 20.032], [6.626, 3.388, 20.146], [1.575, -0.263, 22.738], [4.93, 2.331, 19.818], [5.076, 4.987, 22.741], [5.076, 8.867, 24.214], [8.575, -0.262, 22.74], [6.826, 3.572, 22.257], [8.278, 0.796, 16.628], [3.401, 8.7, 20.185], [1.575, 8.867, 24.211], [10.241, 1.922, 18.789], [10.309, 7.198, 18.62], [3.327, 8.821, 22.256], [10.327, 2.322, 23.841], [1.569, 6.072, 18.755], [1.576, 4.987, 22.741], [1.575, 6.426, 24.265], [6.18, 0.166, 14.959], [1.54, 8.452, 11.914], [6.025, 0.366, 11.535], [9.458, 3.649, 15.518], [5.174, 1.227, 17.395], [7.267, 4.494, 15.843], [7.169, 8.632, 12.818], [5.515, 6.296, 16.713], [10.42, 7.878, 15.926], [2.668, 4.136, 14.874], [8.607, 7.422, 20.423], [3.034, 9.924, 18.416], [3.43, 6.517, 14.851], [0.834, 6.029, 11.209], [4.956, 8.949, 16.897], [5.622, 1.862, 13.565], [9.645, 2.507, 13.626], [5.697, 2.926, 15.658], [1.041, 3.629, 16.5]]}, "notes_on_the_results": {"known_limit": "Where our DFT code holds a lanthanide's 4f shell in the core, it uses pslibrary's PAW files with an added f projector. That projector was set by agreement with VASP, so a repeat in VASP isn't wholly independent. "}, "run_times": ["melt and quench of 2 cells with the learned potential PET-MAD, 64 runs (162 atoms): 2,136 to 4,537 s each on 4 vCPUs (AMD EPYC, Intel Xeon).", "r²SCAN relaxation in our DFT code, 128 runs (162 atoms): 134 to 1,223 s each on 16 vCPUs (AMD EPYC, Intel Xeon).", "HSE06 single point in our DFT code, 4 runs (162 atoms): 414 to 756 s each on 16 vCPUs (AMD EPYC, Intel Xeon)."]}